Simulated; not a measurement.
{"material": "amorphous Ag₈Se₉₂", "family": "infrared chalcogenide glasses", "design": {"base": "Se", "second": "Ag", "second_percent": 8, "third": null, "third_percent": 0, "fourth": null, "fourth_percent": 0}, "nominal_atomic_percent": {"Ag": 8.0, "Se": 92.0}, "method": "One cell of this glass, which learned potentials quenched from the melt and DFT then relaxed. One cell's values scatter about the glass's. The melts were cooled under a load, which was chosen to bring six trial glasses near their measured densities. So fast a quench leaves more disorder than a real glass has, and the composition may really crystallise or unmix. VASP then calculated the cells in r²SCAN+rVV10 at one k-point, without spin. A cell counts as relaxed if no force is over 0.15 eV/Å. A learned potential proposes how the ions follow a strain or a field, and directions in which it slides are pinned. That can leave one cell's modulus a fifth too high. The moduli are Voigt's averages, an upper bound. Neighbours are counted within 0.4 Å of the sum of their covalent radii but not across four-membered rings, and their means are over the atoms. The mean bond length averages each kind of bond's median. The formation energy is from the elements' crystals and molecules, whose runs had their own cutoff and k-meshes, with no correction. The electrons' responses are plain r²SCAN's. The spectrum is of independent electrons on a finer mesh, with the empty bands raised by HSE06's shift. Tauc's line is fitted where α is 100,000 to 400,000 per cm. The index is at 1550 nm, from that spectrum alone. The index leaves out the defects' absorption, below the Tauc gap or under 0.25 eV in r²SCAN. A nearly gapless cell's index can be a fifth from the others'.", "check_against_measurements": {"summary": "Against measurements on chalcogenide films and glasses, this method's mean error, and its root-mean-square error in a change, were: density 3% low and 4% (32 cases, and 1 with no value); Young's modulus 14% low and 20% (32 cases); index 7% high and 11% (18 cases); dielectric constant κ 4% high and 24% (8 cases, and 2 with no value); Tauc gap 22% low and 29% (27 cases). Over amorphous materials of all sorts, they were 1% high and 2% for 50 bond lengths, and 1% high and 13% for 53 coordination numbers. Between like materials the Tauc gap did no better than predicting no change. There were too few cases to judge dielectric constant κ. No formation energy or thermal conductivity was compared.", "properties": {"density": {"bar": "met", "least_change_taken_as_resolved": "10%"}, "Young's modulus": {"bar": "missed, with an error in a change of 20%, against a bar of 13% and 44% for predicting no change", "least_change_taken_as_resolved": "22%"}, "refractive index": {"bar": "missed, with an error in a change of 11%, against a bar of 3.5% and 22% for predicting no change", "least_change_taken_as_resolved": "13%"}, "mean bond length": {"bar": "missed, with an error in a change of 2.7% among films, against a bar of 2% and 22% for predicting no change", "least_change_taken_as_resolved": "4%"}, "mean coordination number": {"bar": "missed, with an error in a change of 13% (15% among films), against a bar of 10% and 69% for predicting no change", "least_change_taken_as_resolved": "17%"}}, "failed": {"Tauc gap, between like materials": "an error in a change of 29%, against a bar of 9% and 24% for predicting no change"}}, "atoms_in_the_cell": {"Ag": 8, "Se": 92}, "density_g_per_cm3": 4.634, "youngs_modulus_gpa": 13.116, "mean_coordination": 2.36, "mean_bond_length_angstrom": 2.445, "formation_energy_ev_per_atom": 0.084, "refractive_index": 3.016, "tauc_gap_ev": 1.161, "bulk_modulus_gpa": 11.703, "shear_modulus_gpa": 4.994, "hse06_gap_between_levels_at_gamma_ev": 0.52, "failures": ["It gave no response to a field. Its ε∞ was very uneven or far too large, as a level in the gap can make it, and is left out."], "structure_from_the_learned_potential": {"cubic_cell_side_angstrom": 14.064, "positions_angstrom": {"Ag": [[10.136, 11.066, 13.309], [3.654, 9.48, 3.056], [11.152, 12.552, 7.003], [10.389, 9.582, 7.562], [13.191, 10.954, 13.386], [13.217, 6.439, 6.208], [10.872, 13.563, 10.709], [6.453, 11.788, 0.49]], "Se": [[11.844, 10.169, 9.6], [7.892, 9.831, 13.674], [9.866, 7.007, 4.921], [12.173, 9.507, 4.959], [4.14, 10.611, 0.727], [5.058, 7.669, 13.083], [12.94, 11.664, 5.49], [0.405, 6.437, 13.031], [0.811, 13.799, 12.227], [2.045, 12.574, 3.217], [0.024, 10.214, 2.07], [9.385, 0.817, 4.733], [7.372, 11.919, 5.86], [3.501, 0.304, 9.969], [3.901, 10.52, 5.513], [5.908, 5.334, 9.199], [4.706, 0.921, 0.605], [5.35, 2.501, 6.427], [13.953, 5.239, 8.45], [11.008, 2.775, 1.341], [8.751, 1.618, 11.424], [1.495, 10.71, 6.099], [1.88, 8.278, 13.507], [9.227, 13.107, 8.494], [10.806, 6.904, 7.101], [6.323, 12.153, 10.71], [7.109, 13.441, 2.422], [10.286, 7.645, 11.779], [13.489, 1.307, 13.409], [12.371, 3.125, 6.034], [9.919, 10.864, 10.692], [1.941, 4.364, 7.83], [6.118, 10.669, 8.89], [1.483, 10.407, 8.394], [7.932, 0.138, 13.047], [1.24, 7.478, 4.963], [7.195, 1.666, 9.658], [7.0, 6.519, 12.589], [2.768, 3.729, 9.883], [12.738, 6.518, 0.523], [6.528, 8.69, 10.101], [4.264, 6.745, 1.158], [3.149, 3.956, 13.579], [1.157, 3.841, 0.902], [9.366, 10.69, 5.406], [10.1, 3.934, 13.623], [3.467, 1.784, 12.854], [14.02, 1.696, 9.409], [2.88, 5.948, 10.952], [10.953, 3.864, 9.963], [8.697, 1.265, 7.911], [14.022, 13.674, 8.392], [12.09, 7.79, 10.388], [13.425, 12.437, 11.072], [6.502, 4.565, 11.37], [6.055, 2.386, 4.208], [4.867, 8.753, 6.686], [1.092, 9.941, 12.137], [6.297, 11.64, 3.802], [1.167, 1.78, 1.942], [5.4, 7.328, 4.852], [2.195, 5.501, 4.126], [12.966, 4.417, 4.132], [2.409, 12.206, 0.91], [8.171, 8.533, 5.125], [0.627, 0.351, 6.15], [8.376, 2.844, 4.156], [6.834, 1.801, 0.322], [7.887, 5.78, 8.121], [11.653, 12.424, 0.794], [11.866, 4.344, 12.039], [8.094, 9.17, 1.871], [3.038, 7.342, 9.159], [11.42, 0.247, 13.426], [3.478, 13.618, 7.744], [11.858, 9.638, 2.615], [1.283, 8.262, 2.469], [8.89, 6.967, 1.638], [8.522, 7.93, 9.192], [5.571, 4.867, 1.411], [4.086, 12.499, 11.288], [11.311, 8.287, 13.851], [10.961, 4.568, 2.95], [5.613, 0.232, 7.107], [2.432, 2.035, 3.958], [3.708, 0.039, 3.835], [11.635, 1.733, 9.159], [4.206, 5.408, 5.363], [12.589, 0.916, 5.281], [7.328, 5.627, 2.816], [0.835, 8.063, 8.566], [9.44, 13.552, 2.763]]}}, "structure_relaxed_by_dft": {"cubic_cell_side_angstrom": 14.281, "positions_angstrom": {"Ag": [[10.5, 11.172, 13.451], [3.644, 9.41, 3.191], [11.226, 12.814, 6.994], [10.716, 9.508, 7.674], [13.521, 11.168, 13.863], [13.377, 6.585, 6.548], [11.269, 13.428, 10.208], [6.55, 11.915, 0.49]], "Se": [[12.165, 10.012, 9.775], [8.148, 10.109, 13.849], [10.036, 7.147, 4.915], [12.277, 9.667, 5.11], [4.262, 10.752, 0.986], [5.26, 7.811, 13.38], [13.056, 11.817, 5.582], [0.518, 6.691, 13.202], [0.596, 14.272, 12.089], [2.165, 12.827, 3.387], [14.25, 10.371, 2.239], [9.304, 0.745, 4.845], [7.446, 11.9, 5.933], [3.602, 0.414, 10.045], [3.904, 10.742, 5.694], [5.946, 5.454, 9.363], [4.775, 0.871, 0.565], [5.576, 2.64, 6.578], [14.063, 5.126, 8.579], [11.041, 2.982, 1.213], [9.048, 1.425, 11.737], [1.524, 10.899, 6.357], [1.938, 8.482, 13.919], [9.26, 13.356, 8.476], [10.866, 6.865, 7.122], [6.374, 12.396, 10.747], [7.072, 13.508, 2.545], [10.389, 7.704, 12.071], [13.571, 1.283, 13.749], [12.377, 3.209, 5.933], [10.308, 11.007, 10.836], [1.961, 4.456, 8.02], [6.189, 10.825, 9.012], [1.498, 10.616, 8.661], [7.973, 14.215, 13.224], [1.108, 7.529, 5.254], [7.528, 1.819, 9.998], [7.077, 6.55, 12.819], [2.733, 3.869, 10.084], [13.028, 6.675, 0.45], [6.579, 8.854, 10.282], [4.338, 6.71, 1.121], [3.313, 3.964, 13.724], [1.331, 3.93, 0.861], [9.596, 10.811, 5.633], [10.465, 4.161, 13.586], [3.509, 1.755, 13.047], [14.206, 1.838, 9.422], [2.98, 6.177, 11.144], [11.098, 3.75, 10.101], [8.898, 1.368, 8.139], [0.111, 14.02, 8.348], [12.103, 7.622, 10.574], [13.44, 12.647, 11.508], [6.471, 4.642, 11.538], [6.154, 2.578, 4.304], [4.902, 8.894, 6.672], [1.25, 10.253, 12.616], [6.505, 11.544, 3.83], [1.341, 1.912, 1.97], [5.239, 7.572, 4.712], [2.049, 5.643, 4.229], [13.06, 4.438, 4.058], [2.509, 12.324, 1.115], [8.354, 8.682, 5.176], [0.507, 0.505, 6.14], [8.495, 2.863, 4.258], [6.942, 1.645, 0.275], [7.929, 5.937, 8.314], [11.802, 12.558, 0.935], [12.267, 4.347, 11.986], [8.293, 9.342, 1.812], [3.072, 7.507, 9.316], [11.584, 0.144, 13.737], [3.598, 14.001, 7.805], [12.025, 9.72, 2.723], [1.195, 8.412, 2.705], [9.033, 7.101, 1.518], [8.577, 8.071, 9.435], [5.786, 4.939, 1.361], [4.128, 12.775, 11.321], [11.564, 8.418, 14.052], [11.087, 4.746, 2.83], [5.777, 0.375, 7.237], [2.586, 2.135, 4.002], [3.837, 0.118, 3.945], [11.839, 1.602, 9.224], [4.189, 5.562, 5.219], [12.622, 0.939, 5.32], [7.488, 5.824, 2.764], [0.857, 8.353, 8.866], [9.396, 13.785, 2.838]]}}, "run_times": ["melt and quench on the learned potential PET-MAD-S 1.6 (with VASP's single points, to correct its pressure), 6 runs (100 atoms): 6,003 to 8,448 s each on 4 vCPUs (AMD EPYC).", "r²SCAN+rVV10 relaxation in VASP, 6 runs (100 atoms): 1,022 to 2,363 s each on 16 vCPUs (AMD EPYC).", "r²SCAN response to a field in VASP, with no result, 3 runs: 104 to 9,102 s each on 16 vCPUs (AMD EPYC).", "r²SCAN+rVV10 elastic constants in VASP, 6 runs (100 atoms): 876 to 3,050 s each on 16 vCPUs (AMD EPYC, Intel Xeon).", "HSE06 levels in VASP, 4 runs (100 atoms): 209 to 486 s each on 16 vCPUs (AMD EPYC, Intel Xeon).", "r²SCAN optical spectrum in VASP, 4 runs (100 atoms): 503 to 721 s each on 16 vCPUs (AMD EPYC, Intel Xeon).", "r²SCAN response to a field in VASP (100 atoms): 8,758 s on 16 vCPUs (AMD EPYC).", "r²SCAN+rVV10 force constants in VASP (100 atoms): 605 s on 16 vCPUs (AMD EPYC)."]}